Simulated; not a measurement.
{"formula": "RbTl3U2Te6", "space_group": "C2/m", "property": "relaxed structure and formation energy", "method": {"name": "r²SCAN+rVV10", "program": "dft", "known_error": "On compounds of Pa to Cm in our tests, with or without rVV10, it missed over 50 measured formation enthalpies by 0.07 to 0.08 eV per atom and 147 volumes by 2.2% on average. Its competing phases and elements may have used any of our builds. Put on one zero, their energies agreed within 0.13 meV per atom in nine of ten, but about one magnetic run in fifty ended in another state."}, "notes": ["A learned potential took the relaxation's first steps, and DFT finished it. No distortion of lower symmetry was looked for, except any that an order of spins or orbitals brings, so the crystal may be unstable against one.", "The values with spin–orbit coupling rest on a further run, with no atom moved and the spins started along c. All the others leave it out. With Pa to Cm we haven't tested the coupling's effect on the formation energy against measurement, and it can differ much between functionals and between programs.", "The hull is built from a list of measured and predicted phases of these elements, in the same method. Most of those were relaxed by a learned potential and then loosely by DFT, which in a few left the potential's cell as it was.", "In our tests the cohesive energies of Th to Cm missed by up to 1 eV per atom.", "Without spin–orbit coupling, which lowers free atoms of Tl, Pb, Bi and Po, the cohesive energy is too high.", "A label such as Tl1 counts that element's sites, in the structure's order.", "The formation energy is relative to bcc Rb, hcp Tl, α-U and trigonal Te.", "Our list of phases has no other structure of this formula, so none was compared.", "A partly filled 5f shell has several states in r²SCAN, and a calculation can end in one that is up to 0.1 eV per atom above the lowest, with another gap and another ranking of the magnetic orders.", "The moments on uranium are the spins alone, without the orbital moment, which opposes the spin and is usually as large or larger. The real moments on uranium, and their order, may be quite different, or they may vanish.", "Uranium has no stable isotope, so this crystal is radioactive.", "Its two gaps alone don't show whether spin–orbit coupling has inverted the bands.", "With spin–orbit coupling a gap in r²SCAN+rVV10 is usually too narrow, unless the bands are inverted, so it needn't be nearer the real one than the gap without.", "r²SCAN+rVV10 can choose the wrong magnetic order, or give one to a crystal that really has none."], "caution": "Some of these results are doubtful; see the notes after them.", "structure": {"cell": {"a": 20.616, "b": 4.563, "c": 9.715, "beta": 103.16}, "sites": [["Rb", "2a", 0, 0, 0], ["Tl", "2c", 0, 0, 0.5], ["Tl", "4i", 0.3441, 0, 0.1667], ["U", "4i", 0.3269, 0, 0.6665], ["Te", "4i", 0.173, 0, 0.563], ["Te", "4i", 0.1813, 0, 0.1216], ["Te", "4i", 0.4714, 0, 0.7218]], "relaxed_in": "r²SCAN+rVV10", "before_relaxation": {"source": "a calculated one from the Alexandria database", "space_group": "C2/m", "cell": {"a": 21.055, "b": 4.544, "c": 9.872, "beta": 103.68}, "sites": [["Rb", "2a", 0, 0, 0], ["Tl", "2c", 0, 0, 0.5], ["Tl", "4i", 0.3411, 0, 0.1692], ["U", "4i", 0.3263, 0, 0.662], ["Te", "4i", 0.1743, 0, 0.5588], ["Te", "4i", 0.1808, 0, 0.1285], ["Te", "4i", 0.4682, 0, 0.7196]]}}, "values": {"formation_energy_eV_per_atom": -0.783, "energy_above_hull_meV_per_atom": 45, "cohesive_energy_eV_per_atom": 3.69, "band_gap_eV": 0.46, "gap_is_direct": false, "least_direct_gap_eV": 0.62, "density_g_per_cm3": 7.24, "volume_Å3_per_atom": 37.07, "magnetic_order": "antiferromagnetic", "kind_of_order_is_decided_in_this_method": true, "net_moment_μB_per_formula_unit": 0.0, "formation_energy_with_spin_orbit_eV_per_atom": -0.751, "band_gap_with_spin_orbit_eV": 0.28, "dimensions_of_bonding": 3, "is_polar": false, "nearest_neighbours_Å": {"U–Te": 2.9, "Tl–Te": 3.28, "Rb–Te": 3.48}, "neighbours": {"Rb": "6 Te (4 at 3.48 and 2 at 3.66 Å) [RbTe₆ octahedron, angles 77 to 103°]", "Tl1": "6 Te (4 at 3.28 and 2 at 3.48 Å) [TlTe₆ octahedron, angles 78 to 102°]", "Tl2": "6 Te (1 at 3.28, 4 at 3.56 and 1 at 3.71 Å) [TlTe₆ octahedron, uneven bonds, angles 80 to 101°]", "U": "6 Te (1 at 2.90, 3 at 3.10 and 2 at 3.19 Å) [UTe₆ octahedron, angles 86 to 95°]", "Te1": "3 U (1 at 3.10 and 2 at 3.19 Å) and 3 Tl (1 at 3.48 and 2 at 3.56 Å)", "Te2": "2 U at 3.10 Å, 3 Tl (1 at 3.28 and 2 at 3.56 Å) and 1 Rb at 3.66 Å", "Te3": "1 U at 2.90 Å, 3 Tl (2 at 3.28 and 1 at 3.71 Å) and 2 Rb at 3.48 Å"}, "lowest_mixture_of_other_formulas": [{"formula": "Tl2UTe3", "space_group": "C2/m", "share_of_atoms": 0.75, "formation_energy_eV_per_atom": -0.7, "structure_is_from": "Alexandria"}, {"formula": "Rb2UTe3", "space_group": "C2/m", "share_of_atoms": 0.25, "formation_energy_eV_per_atom": -1.212, "structure_is_from": "the Materials Project"}], "energy_above_that_mixture_meV_per_atom": 45}, "notes_on_the_results": {"notes": ["Through its 6 Te, Tl1 shares edges with 6 Tl and 4 U, and corners with 2 U. Through its 6 Te, Tl2 shares edges with 6 Tl and 4 U, and corners with 5 U. Through its 6 Te, U shares edges with 6 Tl and 4 U, and corners with 6 Tl. That count leaves out Rb.", "The band gap is indirect, from the zone-boundary point k = (0, 0, 0.5) to a point near k = (0.01, 0.47, 0.43). The least direct gap lies at the zone-boundary point k = (0, 0, 0.5). Here k is in the reciprocal axes of the conventional cell.", "In r²SCAN+rVV10, a gap as narrow as this crystal's is often half the real one, or less."]}, "run_times": {"relaxation_and_ground_state": ["The learned potential PET-OMat, first guess at the structure, which DFT may not use (12 atoms): 9 s on 4 vCPUs (AMD EPYC).", "r²SCAN+rVV10 single point (12 atoms, 25 k-points, spin-polarised): 9.1 min on 4 vCPUs (Intel Xeon).", "r²SCAN+rVV10 single point, 8 runs (spin-polarised): from 62 s (12 atoms, 120 k-points, light settings) to 4.6 min (24 atoms, 48 k-points, light settings) on 16 vCPUs (Intel Xeon), summing to 18 min.", "r²SCAN+rVV10 relaxation, 4 runs (12 atoms, spin-polarised): from 5.1 min (60 k-points, 8 steps) to 13 min (60 k-points, 7 steps) on 16 vCPUs (Intel Xeon), summing to 31 min.", "r²SCAN+rVV10 single point, 7 runs (light settings): from 6 s (12 atoms, 96 k-points) to 2.2 min (24 atoms, 60 k-points, spin-polarised) on 16 vCPUs (Intel Xeon), summing to 7.5 min.", "r²SCAN+rVV10 single point with band energies, 3 runs (12 atoms, spin-polarised): from 94 s (96 k-points, bands at 59 k-points) to 1.9 min (36 k-points, bands at 12 k-points) on 16 vCPUs (Intel Xeon), summing to 5.2 min.", "r²SCAN+rVV10+SOC single point with band energies, 2 runs (12 atoms, 36 k-points): 87 s (bands at 12 k-points) and 2.8 min (with a search for the band edges over many further k-points) on 16 vCPUs (Intel Xeon).", "Together these used 18 vCPU-hours."]}}